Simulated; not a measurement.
{"formula": "Sr2Ag2SeSF2", "space_group": "P4mm", "property": "Raman spectrum", "method": {"name": "harmonic modes at Γ, from force constants, Born charges and Raman tensors by perturbation theory in r²SCAN, with Placzek's formula for a powder's areas at 532 nm and 300 K, off resonance", "program": "The DFT code, with our own scripts for the modes, their symmetries and their areas", "known_error": "In our tests on 40 insulators, half of 110 measured Raman lines were met within 1.4%, and nine in ten within 7%; the line of largest area was the one that is measured strongest in 8 of 10 crystals (whose spectra we took from memory), and no efficiency was set against a measured one."}, "notes": ["Strongest means of largest area. Widths aren't calculated, and a narrow line may stand taller.", "Only a few kinds of bond are examined in naming a mode's motion, so it may also stretch others.", "Stability away from Γ wasn't calculated.", "The remaining notes are on the crystal's structure and ground state.", "r²SCAN puts Cu's and Ag's filled d levels too high, so such a compound's gap is typically 0.6 to 1.1 eV too narrow, and can close."], "caution": "Some of these results are doubtful; see the notes after them.", "values": {"lines_allowed_by_symmetry": 14, "strongest_line_cm-1": 62, "strongest_line_percent_of_area": 45, "strongest_line_efficiency_1e-9_per_cm_per_sr": 370, "total_efficiency_1e-9_per_cm_per_sr": 830, "lines": [{"frequency_cm-1": 38, "symmetry": "E", "area_percent_of_strongest": null, "kinetic_energy_and_motion": "Ag 59%, Sr 26%"}, {"frequency_cm-1": 62, "symmetry": "B1", "area_percent_of_strongest": 100, "kinetic_energy_and_motion": "Ag 100%"}, {"frequency_cm-1": 88, "symmetry": "E", "area_percent_of_strongest": 28, "kinetic_energy_and_motion": "Se 35%, Ag 32%, Sr 28%"}, {"frequency_cm-1": 92, "symmetry": "A1", "area_percent_of_strongest": 4, "kinetic_energy_and_motion": "Sr 53%, Ag 36%"}, {"frequency_cm-1": 109, "symmetry": "E", "area_percent_of_strongest": 8, "kinetic_energy_and_motion": "Ag 52%, Sr 19%"}, {"frequency_cm-1": 116, "symmetry": "E", "area_percent_of_strongest": 1, "kinetic_energy_and_motion": "Sr 68%, Se 16%"}, {"frequency_cm-1": 142, "symmetry": "A1", "area_percent_of_strongest": 5, "kinetic_energy_and_motion": "Se 63%, Ag 19%"}, {"frequency_cm-1": 161, "symmetry": "E", "area_percent_of_strongest": 16, "kinetic_energy_and_motion": "S 65%"}, {"frequency_cm-1": 164, "symmetry": "A1", "area_percent_of_strongest": 18, "kinetic_energy_and_motion": "Sr 79%"}, {"frequency_cm-1": 221, "symmetry": "A1", "area_percent_of_strongest": 12, "kinetic_energy_and_motion": "S 61%, Se 16%"}, {"frequency_cm-1": 228, "symmetry": "E", "area_percent_of_strongest": 2, "kinetic_energy_and_motion": "F 83%, Sr 16%; stretches Sr–F"}, {"frequency_cm-1": 232, "symmetry": "B1", "area_percent_of_strongest": 26, "kinetic_energy_and_motion": "F 100%; stretches Sr–F"}, {"frequency_cm-1": 294, "symmetry": "E", "area_percent_of_strongest": 3, "kinetic_energy_and_motion": "F 98%; stretches Sr–F"}, {"frequency_cm-1": 306, "symmetry": "A1", "area_percent_of_strongest": "<1", "kinetic_energy_and_motion": "F 73%, S 17%; stretches Sr–F"}], "optical_modes_by_where_symmetry_allows_them": {"Raman": "2B1", "Raman and infrared": "5A1 + 7E"}, "mean_electronic_permittivity": 4.89}, "structure": {"cell": {"a": 4.113, "c": 9.226}, "sites": [["Ag", "2c", 0.5, 0, 0], ["Sr", "1a", 0, 0, 0.3355], ["Sr", "1b", 0.5, 0.5, 0.6381], ["Se", "1a", 0, 0, 0.7975], ["S", "1b", 0.5, 0.5, 0.1881], ["F", "2c", 0.5, 0, 0.4876]], "relaxed_in": "r²SCAN", "starting_structure": "a calculated one from the Open Quantum Materials Database"}, "ground_state": {"method": "r²SCAN", "program": "dft", "energy_above_hull_meV_per_atom": 1, "magnetic_order": "none"}, "notes_on_the_results": {"notes": ["Its lines under 50 cm⁻¹ aren't counted among the strongest, in the shares or in the efficiencies. They lie close to the laser's own line, and their areas go nearly as the inverse square of an unsure frequency. As calculated, and in percent of the strongest line above 50 cm⁻¹, the area is under 1 at 38 cm⁻¹.", "In the vibration at 62 cm⁻¹, with the largest move of an atom taken as 0.1 Å, the first-order changes of length include −0.06 to +0.06 Å for Ag–S (2.69 Å long) and −0.07 to +0.07 Å for Ag–Se (2.78 Å long).", "For the three strongest lines above 50 cm⁻¹, the sites with at least 15% of the kinetic energy are: Ag (100%) in the B1 line at 62 cm⁻¹; Se (35%), Ag (32%) and Sr1 (26%) in the E line at 88 cm⁻¹; F (100%) in the B1 line at 232 cm⁻¹. An element's sites are numbered in the structure's order.", "With a least direct gap of only 1.60 eV in r²SCAN, the Raman strengths are rough, and in our test a gap of 1.2 eV gave ZnO the wrong strongest line. They grow fast as a gap narrows, so any error in the gap shows in them, and a laser of 2.33 eV that is near the real gap, or above it, gives other strengths, by resonance.", "Polar modes are given at their transverse frequencies, with only the Raman area that is scattered within about 15 cm⁻¹ of those. Their longitudinal and oblique waves scatter at other frequencies, up to 372 cm⁻¹, and are left out of the lines, the total and the shares."]}, "run_times": {"this_property": ["r²SCAN DFPT Γ-point phonons, permittivity and Born charges with their ground state (8 atoms, 100 k-points, further k-points of its own for the field's response): 41 s on 16 vCPUs (AMD EPYC).", "r²SCAN DFPT Raman tensors and χ⁽²⁾ with their ground state (8 atoms, 108 k-points, 500-point k-mesh for the density and further k-points of its own for the field's response): 5.8 min on 16 vCPUs (Intel Xeon).", "Together these used 1.7 vCPU-hours."]}}